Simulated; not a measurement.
{"formula": "W2CrMn5B2", "space_group": "P4/mbm", "property": "a calculation that gave no result", "of": {"calculation": "magnetocrystalline anisotropy", "settings": {"functional": "r2SCAN", "self-consistent": false}}, "method": {"name": "magnetocrystalline anisotropy, for the crystal as relaxed in r²SCAN", "program": "dft"}, "notes": ["The remaining notes are on the crystal's structure and ground state.", "r²SCAN puts the magnetic metals Cr, Fe and Co too low in energy beside many of their compounds, so one that has been made can seem unstable, most of all where that element is among its competing phases.", "r²SCAN can give a metal moments that are too large, or that the real one lacks, and can choose the wrong order."], "caution": "The crystal's structure or ground state is in some doubt; see the notes after the results.", "structure": {"cell": {"a": 8.478, "c": 3.116}, "sites": [["W", "4g", 0.173, 0.673, 0], ["Cr", "2a", 0, 0, 0], ["Mn", "2c", 0, 0.5, 0.5], ["Mn", "8j", 0.0669, 0.213, 0.5], ["B", "4g", 0.3811, 0.8811, 0]], "relaxed_in": "r²SCAN", "starting_structure": "a calculated one from the Alexandria database"}, "ground_state": {"method": "r²SCAN", "program": "dft", "energy_above_hull_meV_per_atom": 134, "magnetic_order": "antiferromagnetic", "kind_of_order_is_decided_in_this_method": false}, "notes_on_the_results": {"notes": ["The anisotropy is not settled, since spin–orbit coupling cants the spins or mixes the levels too strongly for second variation to hold. Second variation gives K = 20840.86 MJ/m³, which isn't given as a value. Spin–orbit coupling is added to the collinear state by second variation. In r²SCAN the spin moments within atomic spheres are W ±0.05; Cr ±1.72; Mn1 ±0.94; Mn2 ±2.41 and ±2.31 μB. The magnetic atoms are taken to be those of Cr, Mn1 and Mn2. The finest k-mesh has 1,728 points, with 128 empty bands and a smearing of 0.1 eV.", "The remaining notes are on the crystal's structure and ground state.", "The magnetic order is undecided, since the lowest states are too close to rank with confidence."]}, "run_times": {"this_calculation": ["r²SCAN single point with force-theorem magnetic anisotropy, 2 runs (20 atoms, 216 k-points, spin-polarised): 3.5 min and 6.8 min (1,728-point k-mesh for the non-self-consistent bands) on 16 vCPUs (AMD EPYC).", "pymatgen, Ewald sums of magnetic dipoles: 2 s on 4 vCPUs (Intel Xeon).", "Together these used 2.7 vCPU-hours."]}}